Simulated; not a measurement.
{"formula": "(C6H8N2)(C6Br2F4)", "space_group": "P-1", "property": "band gap under pressure", "method": {"name": "r²SCAN+rVV10, from cells of slightly less and more volume with the shape and atoms relaxed, at 0 K", "program": "dft", "known_error": "In our tests of r²SCAN on nine mostly stiff crystals without moments, the gap's dE/d ln V was on average 1.0 eV from the measured one and its dE/dP 7 meV per GPa, though a soft crystal's error per GPa can be many times that."}, "notes": ["Its molecules, chains or layers are only weakly bound to one another, so the modulus, and any slope per GPa, is rough.", "The remaining notes are on the crystal's structure and ground state.", "In a crystal of molecules, the gap in r²SCAN+rVV10 was typically 35 to 45% narrower than by G₀W₀ in our tests."], "caution": "Some of these results are doubtful; see the notes after them.", "structure": {"cell": {"a": 4.682, "b": 6.52, "c": 10.866, "alpha": 83.39, "beta": 84.09, "gamma": 79.09}, "sites": [["C", "2i", 0.0977, 0.004, 0.3811], ["C", "2i", 0.1678, 0.1447, 0.4558], ["C", "2i", 0.2839, 0.6208, 0.933], ["C", "2i", 0.3502, 0.3047, 0.4061], ["C", "2i", 0.3876, 0.7024, 0.0284], ["C", "2i", 0.395, 0.4181, 0.903], ["H", "2i", 0.1776, 0.0062, 0.2837], ["H", "2i", 0.2177, 0.4624, 0.4019], ["H", "2i", 0.448, 0.2766, 0.3128], ["H", "2i", 0.5232, 0.3027, 0.4667], ["N", "2i", 0.0669, 0.138, 0.5756], ["Br", "2i", 0.2589, 0.3122, 0.7702], ["F", "2i", 0.0732, 0.7408, 0.8697], ["F", "2i", 0.2735, 0.8973, 0.054]], "relaxed_in": "r²SCAN+rVV10", "starting_structure": "a measured one from the Crystallography Open Database"}, "values": {"gap_slope_with_pressure_meV_per_GPa": -86.8, "gap_slope_with_log_volume_eV": 1.11, "least_direct_gap_slope_with_log_volume_eV": 0.51, "hydrostatic_bulk_modulus_GPa": 12.8}, "ground_state": {"method": "r²SCAN+rVV10", "program": "dft", "energy_above_hull_meV_per_atom": 345, "band_gap_eV": 3.2, "magnetic_order": "none"}, "notes_on_the_results": {"notes": ["With 2% less and more volume (steps of 0.02 in ln V), and the shape and atoms relaxed, the pressure changes by +0.28 and −0.23 GPa, which is a bulk modulus of 12.8 GPa. Each 1% of volume changes a by 0.33%, b by 0.24% and c by 0.36%, and the angles too.", "The r²SCAN+rVV10 gap changes by −22 meV when squeezed and by +22 meV when stretched, so dE/d ln V is 1.11 eV and dE/dP is −86.8 meV per GPa.", "The least direct gap changes by −10 meV when squeezed and by +10 meV when stretched, so its dE/d ln V is 0.51 eV and its dE/dP is −39.9 meV per GPa.", "A slope of under 1 eV in the volume is within the method's error, so even its sign is unsure."]}, "run_times": {"this_property": ["r²SCAN+rVV10 relaxation in a fixed cell, 11 runs (28 atoms, 140 k-points): from 11 s (2 steps) to 91 s (8 steps) on 16 vCPUs, summing to 6.3 min.", "r²SCAN+rVV10 single point with band energies, 3 runs (28 atoms, 30 k-points): from 8 s (bands at 70 k-points) to 17 s (bands at 56 k-points) on 16 vCPUs, summing to 36 s.", "Together these used 1.8 vCPU-hours."]}}